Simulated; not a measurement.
{"formula": "HfTi4Fe5", "space_group": "P4/mmm", "property": "Mössbauer parameters", "of": {"nucleus": "57Fe"}, "method": {"name": "r²SCAN", "program": "dft", "known_error": "In our tests its isomer shifts missed 37 measured ones by 0.07 mm/s on average, and its splittings were typically a quarter off, but far more in FeSi, FeP and FeSe and where d orbitals are nearly degenerate."}, "notes": ["The parameters are for atoms at rest. Velocities are for the γ ray of 14.41 keV. The splitting has the sign of eQVzz, for the excited level's tabulated quadrupole moment Q of +160 mb (Stone, IAEA, INDC(NDS)-0833, 2021). A site's number counts its element's sites in the structure's order.", "The isomer shift is against α-iron, at room temperature, from the density at the nucleus by a straight line that is fitted to the measured shifts of 37 sites.", "Spin–orbit coupling is left out, which can move the gradients at and beside Hf. In our tests it moved some heavy elements' by next to nothing, and Bi's in Bi₂Se₃ by over half.", "The remaining notes are on the crystal's structure and ground state.", "r²SCAN puts the magnetic metals Cr, Fe and Co too low in energy beside many of their compounds, so one that has been made can seem unstable, most of all where that element is among its competing phases."], "structure": {"cell": {"a": 2.977, "c": 14.894}, "sites": [["Hf", "1a", 0, 0, 0], ["Ti", "2g", 0, 0, 0.2057], ["Ti", "2g", 0, 0, 0.402], ["Fe", "1d", 0.5, 0.5, 0.5], ["Fe", "2h", 0.5, 0.5, 0.1092], ["Fe", "2h", 0.5, 0.5, 0.3042]], "relaxed_in": "r²SCAN", "starting_structure": "a calculated one from the Alexandria database"}, "values": {"sites": {"Fe1": {"isomer_shift_mm_per_s": -0.25, "quadrupole_splitting_mm_per_s": -0.17, "Vzz_1e21_V_per_m2": -1.05, "asymmetry": 0, "Vzz_axis": "along c"}, "Fe2": {"isomer_shift_mm_per_s": -0.25, "quadrupole_splitting_mm_per_s": 0.24, "Vzz_1e21_V_per_m2": 1.41, "asymmetry": 0, "Vzz_axis": "along c"}, "Fe3": {"isomer_shift_mm_per_s": -0.25, "quadrupole_splitting_mm_per_s": -0.16, "Vzz_1e21_V_per_m2": -0.99, "asymmetry": 0, "Vzz_axis": "along c"}}, "mean_isomer_shift_mm_per_s": -0.25}, "ground_state": {"method": "r²SCAN", "program": "dft", "energy_above_hull_meV_per_atom": 37, "magnetic_order": "none"}, "notes_on_the_results": {"notes": ["By Löwdin's projections, Fe1's d orbitals hold 6.99 electrons, and dxy + dx²−y² − (dxz + dyz)/2 − dz² is −0.02, with z along the axis of Vzz; Fe2's d orbitals hold 6.99 electrons, and dxy + dx²−y² − (dxz + dyz)/2 − dz² is +0.01, with z along the axis of Vzz; Fe3's d orbitals hold 6.99 electrons, and dxy + dx²−y² − (dxz + dyz)/2 − dz² is −0.02, with z along the axis of Vzz. These counts move charge from anions to cations, so they compare only between sites with like neighbours, and to about 0.03 electron. A positive imbalance makes Vzz more positive, but uneven p orbitals, which aren't counted, often outweigh it."]}, "run_times": {"this_property": ["r²SCAN single point with electric field gradients (10 atoms, 3,136 k-points): 38 s on 16 vCPUs (AMD EPYC).", "r²SCAN single point with electric field gradients (10 atoms, 1,350 k-points): 48 s on 4 vCPUs (AMD EPYC).", "r²SCAN single point (10 atoms, 676 k-points): 33 s on 4 vCPUs (AMD EPYC).", "Together these used 16 vCPU-minutes."]}}